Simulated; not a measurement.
{"property": "formation energy and charge levels of a defect in a 2D semiconductor or insulator", "host": "monolayer GaSe (GaSe type)", "formula": "GaSe", "defect": "Ag on a site of Ga", "symbol": "Ag_Ga", "series": ["Atoms on a site of Ga, in monolayer GaSe, with what is put in changing", "Monolayers with Ag on the site of a cation, with the host changing"], "method": "Plane-wave PAW DFT in our DFT code, on a free-standing monolayer that repeats only in its plane, with no symmetry and no vibrations. r²SCAN+rVV10 made 81 rough relaxations in a cell of 48 sites at one k-point, from different sites, remade bonds, random moves and net spins, and from the lowest neutral shapes among 120 relaxations in a learned potential. The search had no starts from the learned potential PET-MAD. In 3,051 other cases its starts gave a neutral form over 0.1 eV (4% of a typical gap) below the other first starts' in 1.0%, and such a form of another defect in 2.4%. That test covered only neutral states. r²SCAN+rVV10 relaxed the lowest few at each charge in the main cell of 144 sites at Γ, and HSE06, which has no dispersion here, relaxed the lowest few of those, and each charge's shape at the next. r²SCAN+rVV10 also tried HSE06's lowest. rev-vdW-DF2 relaxed only r²SCAN+rVV10's lowest, or failing that HSE06's. Each of these three functionals has its own lattice, which is held. Forces were brought under 0.025 eV/Å. The charges from −2 to +2 were tried. The screened hybrid is a single point on HSE06's structure. It is r²SCAN with a share of exact exchange that follows the sheet's calculated screening, from 13% at short range to 100% at long range. Spin–orbit coupling is only in the values that name it, which are single points with any moment along the normal. Each listed charge's lowest state in the main cell was tested by our DFT code's search for lower electronic states. A charged cell is corrected to a lone defect by our own form of the dielectric-slab correction (after Komsa and others, Phys. Rev. X 4, 031044), with r²SCAN+rVV10's static polarisabilities and the far atoms' potentials.", "lab_check_and_known_error": "This kind missed its lab check for levels, sites and ionisation energies, and passed it for the type of doping. The levels were measured by tunnelling in Mo and W dichalcogenides on substrates, while these sheets are free, and are themselves uncertain by 0.1 to 0.35 eV. With spin–orbit shifts added, HSE06's one-electron levels missed 21 measured depths by 0.30 eV on average (14% of the gap, against a mark of 10%), mostly by being shallower, and ordered 87% of clearly different pairs rightly. Its charge transition levels missed 12 by 0.29 eV (15%), the screened hybrid's by 0.27 (14%), and both ordered only 55% rightly. HSE06 had the measured type of doping in 24 of 26 cases, and the site, shape or spin in 10 of 14, some of them measured on thicker crystals, and two hosts' ionisation energies missed by 3% on average. Before doubtful measurements were set aside those were 25 of 29, 10 of 15 and, for three hosts, 6%. No formation energy was checked against a measurement. In r²SCAN+rVV10, and mostly in Mo and W dichalcogenides, a cell about twice as large moved formation energies and levels by 0.02 eV on average (under 1% of the mean energy or gap), though a shallow carrier's can move by 0.2. In that functional VASP repeated 49 formation energies to 0.02 eV on average (0.7% of their mean size), and 99 levels to under 0.01 eV (0.3% of the gap). In 59 cases from across this kind, a search with three times the starts found an HSE06 state that was over 0.1 eV lower (4% of a typical gap) at 10 of 195 charges, by up to 0.85 eV, though at none in a Mo or W dichalcogenide.", "definitions": "A defect counts as named while its guests stay near their sites and no other atom leaves its own by most of a bond. Other defects of the same atoms, such as swaps, weren't searched in full. Charge transition levels are thermodynamic, between the lowest shapes and spins found at each charge, and include the weakly screened energy of charging a sheet in vacuum. Of the band gaps, only the screened hybrid's and G₀W₀'s have that energy too, so a level just beyond another method's edge (a negative depth) can be inside a free sheet's gap. The screened hybrid's depths can be a few tenths of an eV too large, as its gap is mostly wider than G₀W₀'s and lacks spin–orbit coupling. A substrate or a dielectric would narrow the gap, and make donors and acceptors shallower. A carrier spreads over the cell if its mean weight on the outer half of the atoms is over 60% of that on all. A charge that is only such a carrier isn't counted, and a method that doesn't hold a charge has no value for its levels. A defect that is positive at mid-gap acts as a donor, and one that is negative as an acceptor, while a neutral one may still be a deep trap. There two charges are given where a level lies within 0.1 eV, and a neutral defect's spread carrier counts as given up. The screening length is 2π times the in-plane polarisability. One-electron levels are Kohn–Sham eigenvalues above that method's valence band, aligned by the far atoms with no charge correction. They're among the ten bands on either side of the last filled one, less those that spread over the cell. Without spin or spin–orbit coupling each holds two electrons. HSE06's solid reservoirs have r²SCAN+rVV10's cells, which are scaled to its own minimum unless they hold layers, chains or molecules. In a limit that is rich in one of the host's elements, the monolayer sets the other's, and no further compound is considered. A method in which the monolayer is unstable against its elements has no such limits. Heights count from the bent sheet, and nearest atoms are in Å from the defect's middle, with z along the normal. Moments are Hirshfeld's. A small v is a vacancy.", "notes": ["Ag_Ga(+1) is counted, in r²SCAN+rVV10 and the runs that start from it, with another shape. There: One Ag lies on a site of Ga, with 1 Ga at 2.55 Å and 3 Se at 2.55 Å.", "Ag_Ga(0) is counted, in r²SCAN+rVV10 and the runs that start from it, with another shape. There: One Ag lies on a site of Ga, with 3 Se at 2.55 Å and 1 Ga at 2.55 Å.", "In HSE06 the level to the charge +2 lies well inside the valence band, and isn't listed.", "In the screened hybrid the charge +1 is stable over less than 0.15 eV, which is within the method's error."], "host_values": {"lattice_constants_Å": {"HSE06": [3.776], "r²SCAN+rVV10": [3.751], "rev-vdW-DF2": [3.793]}, "bonds_in_HSE06_Å": {"Ga–Ga": [2.46], "Ga–Se": [2.47]}, "band_gap_eV": {"HSE06": 2.85, "screened hybrid": 3.74, "r²SCAN+rVV10": 2.59, "rev-vdW-DF2": 1.86, "r²SCAN+rVV10 with spin–orbit coupling": 2.57, "G₀W₀ from r²SCAN, on HSE06's structure": 3.68}, "valence_band_from_the_vacuum_eV": {"HSE06": -6.31, "screened hybrid": -6.79, "r²SCAN+rVV10": -6.08, "rev-vdW-DF2": -6.02, "r²SCAN+rVV10 with spin–orbit coupling": -6.06}, "static_screening_length_in_r²SCAN+rVV10_Å": 37.5, "carriers_trapped_by_the_perfect_sheet": {"about": "In the same cells and methods, the sheet with no defect was searched for a pair of holes or of electrons that traps itself, from joined atoms and broken bonds, and in HSE06 for a single carrier, from a few distortions. A positive depth means that they are lower trapped than in the band, and a negative one that the state is metastable. No barrier to trapping was calculated, and none of this was checked against a measurement.", "states": [{"carriers": "two electrons", "structure_in_HSE06": "One Ga lies 0.44 Å inwards and 0.91 Å sideways from a site of Ga, with 2 Ga at 2.42 and 2.65 Å and 2 Se at 2.49 Å. From it, that site's other neighbours are 1 Se at 3.48 Å. One Ga lies 0.45 Å inwards and 0.92 Å sideways from a site of Ga, with 2 Ga at 2.42 and 2.65 Å and 2 Se at 2.48 and 2.50 Å. From it, that site's other neighbours are 1 Se at 3.50 Å. Those two sites are 4.51 Å apart.", "transition": "(0/-2)", "below_the_conduction_band_eV": {"HSE06": -0.55, "screened hybrid": -0.11, "r²SCAN+rVV10": -0.57}}, {"carriers": "a hole", "structure_in_HSE06": "No bond is made or broken. The largest moment is 0.08 μB, on Se.", "transition": "(+1/0)", "above_the_valence_band_eV": {"HSE06": -0.27, "screened hybrid": 0.17}}, {"carriers": "two holes", "structure_in_HSE06": "Of the host's atoms, these have drawn apart: Ga–Ga from 2.46 to 4.26 Å.", "transition": "(+2/0)", "above_the_valence_band_eV": {"HSE06": -0.57, "screened hybrid": -0.21, "r²SCAN+rVV10": -0.91}}]}, "formation_energy_eV_per_formula_unit": {"HSE06": -1.42, "r²SCAN+rVV10": -1.26, "rev-vdW-DF2": -1.06}}, "formation_energy_when_neutral_eV": {"caution": "Some of these results are doubtful; see the notes after them.", "from fcc Ag and solid Ga (Cmce)": {"HSE06": 2.14, "r²SCAN+rVV10": 2.29, "rev-vdW-DF2": 2.02}, "on the two limits": "They are lower bounds, since a guest's own compounds with the host's elements may form first, which can raise them by several eV.", "Ga-rich, with Ag from fcc Ag": {"HSE06": 2.14, "r²SCAN+rVV10": 2.29, "rev-vdW-DF2": 2.02}, "Se-rich, with Ag from fcc Ag": {"HSE06": 0.72, "r²SCAN+rVV10": 1.03, "rev-vdW-DF2": 0.96}, "notes_on_the_results": {"caution": ["At the charge 0, r²SCAN+rVV10 has another shape or spin than HSE06, and rev-vdW-DF2 starts from that."]}}, "charge_with_the_Fermi_level_at_mid_gap": {"HSE06": "0 or -1", "screened hybrid": "-1", "r²SCAN+rVV10": "-1", "rev-vdW-DF2": "0"}, "charges_stable_within_the_gap": {"HSE06": [0, -1, -2], "screened hybrid": [1, 0, -1, -2]}, "charge_transition_levels": [{"transition": "(+1/0)", "caution": "Some of these results are doubtful; see the notes after them.", "from_the_vacuum_eV": {"HSE06": -6.51, "screened hybrid": -6.55, "r²SCAN+rVV10": -6.4, "rev-vdW-DF2": -6.34, "r²SCAN+rVV10 with spin–orbit coupling": -6.38}, "above_the_valence_band_eV": {"HSE06": -0.2, "screened hybrid": 0.24, "r²SCAN+rVV10": -0.32, "rev-vdW-DF2": -0.32, "r²SCAN+rVV10 with spin–orbit coupling": -0.33}, "below_the_conduction_band_eV": {"HSE06": 3.05, "screened hybrid": 3.49, "r²SCAN+rVV10": 2.91, "rev-vdW-DF2": 2.18, "r²SCAN+rVV10 with spin–orbit coupling": 2.89}, "notes_on_the_results": {"caution": ["In HSE06 and the screened hybrid the perfect sheet's own level for trapped holes is deeper than this one or within 0.2 eV of it, so in this step the defect holds them little better, if at all. At the charge +1, r²SCAN+rVV10 has another shape or spin than HSE06, and rev-vdW-DF2 starts from that. At the charge 0, r²SCAN+rVV10 has another shape or spin than HSE06, and rev-vdW-DF2 starts from that."]}}, {"transition": "(0/-1)", "caution": "Some of these results are doubtful; see the notes after them.", "from_the_vacuum_eV": {"HSE06": -4.85, "screened hybrid": -5.1, "r²SCAN+rVV10": -4.91, "rev-vdW-DF2": -4.92, "r²SCAN+rVV10 with spin–orbit coupling": -4.91}, "above_the_valence_band_eV": {"HSE06": 1.46, "screened hybrid": 1.7, "r²SCAN+rVV10": 1.17, "rev-vdW-DF2": 1.09, "r²SCAN+rVV10 with spin–orbit coupling": 1.15}, "below_the_conduction_band_eV": {"HSE06": 1.39, "screened hybrid": 2.04, "r²SCAN+rVV10": 1.42, "rev-vdW-DF2": 0.77, "r²SCAN+rVV10 with spin–orbit coupling": 1.42}, "notes_on_the_results": {"caution": ["At the charge 0, r²SCAN+rVV10 has another shape or spin than HSE06, and rev-vdW-DF2 starts from that."]}}, {"transition": "(-1/-2)", "from_the_vacuum_eV": {"HSE06": -3.93, "screened hybrid": -3.92, "r²SCAN+rVV10": -3.89, "rev-vdW-DF2": -4.04, "r²SCAN+rVV10 with spin–orbit coupling": -3.89}, "above_the_valence_band_eV": {"HSE06": 2.38, "screened hybrid": 2.88, "r²SCAN+rVV10": 2.19, "rev-vdW-DF2": 1.98, "r²SCAN+rVV10 with spin–orbit coupling": 2.17}, "below_the_conduction_band_eV": {"HSE06": 0.47, "screened hybrid": 0.86, "r²SCAN+rVV10": 0.4, "rev-vdW-DF2": -0.11, "r²SCAN+rVV10 with spin–orbit coupling": 0.4}}], "agreement_of_the_methods": "HSE06, r²SCAN+rVV10 and rev-vdW-DF2 agree on the sign of the formation energy from the elements, and span 0.27 eV, or 12% of the largest. HSE06, screened hybrid, r²SCAN+rVV10 and rev-vdW-DF2 disagree on its charge at mid-gap, though a level lies close to there. From the vacuum, the 4 functionals' (+1/0) levels span 0.21 eV, or 7% of HSE06's gap. From the vacuum, the 4 functionals' (0/-1) levels span 0.25 eV, or 9% of HSE06's gap. From the vacuum, the 4 functionals' (-1/-2) levels span 0.15 eV, or 5% of HSE06's gap.", "states": [{"charge": 1, "method": "HSE06", "net_spin_μB": 1, "structure": "One Se lies 1.27 Å inwards and 0.57 Å sideways from a site of Se, with 3 Ga at 2.56 and 2.58 (×2) Å and 1 Ag at 2.61 Å. One Ag lies 1.23 Å outwards and 0.51 Å sideways from a site of Ga, with 3 Se at 2.46 (×2) and 2.61 Å. From it, that site's other neighbours are 1 Ga at 3.88 Å. Those two sites are 2.46 Å apart. The sheet bends by 0.3 Å across the cell.", "largest_moments_μB": ["Se 0.15", "Ag 0.12", "Se 0.09", "Se 0.09"], "Bader_charges_e": ["Se -0.71", "Ag +0.31"], "one_electron_levels_in_the_gap_eV": {"HSE06": ["2.56: up, empty, 52% on Se, 46% on Ga", "0.23: down, empty, 62% on Se, 26% on Ga, 12% on Ag", "2.58: down, empty, 52% on Se, 46% on Ga"], "r²SCAN+rVV10 with spin–orbit coupling": ["0.03: empty", "0.90 (×2): empty"]}, "charge_correction_eV": 0.74, "nearest_atoms": ["Se 0.00 0.79 1.07", "Ag 0.00 -1.33 2.59", "Ga 0.00 -0.43 -1.18", "Se 2.34 -2.05 2.80", "Se -2.34 -2.05 2.81", "Ga -2.01 2.40 0.89", "Ga 2.02 2.40 0.88", "Ga 1.96 -4.10 1.54", "Ga -1.96 -4.10 1.54", "Se 1.83 4.49 2.17", "Se -1.83 4.49 2.17", "Ga -1.95 2.54 -1.57", "Ga 1.96 2.54 -1.57", "Se 3.74 1.41 2.29", "Se -3.74 1.41 2.29", "Se 0.00 1.49 -2.67"], "next_states_found": [{"higher_by_eV": {"HSE06": 0.15}, "net_spin_μB": 1, "structure": "One Ag lies 0.05 Å outwards from a site of Ga, with 3 Se at 2.57 Å and 1 Ga at 2.77 Å."}]}, {"charge": 0, "method": "HSE06", "net_spin_μB": 0, "structure": "One Se lies 1.22 Å inwards and 0.49 Å sideways from a site of Se, with 3 Ga at 2.55 Å and 1 Ag at 2.64 Å. One Ag lies 1.24 Å outwards and 0.49 Å sideways from a site of Ga, with 3 Se at 2.48 (×2) and 2.64 Å. From it, that site's other neighbours are 1 Ga at 3.84 Å. Those two sites are 2.46 Å apart. The sheet bends by 0.4 Å across the cell.", "Bader_charges_e": ["Se -0.78", "Ag +0.27"], "one_electron_levels_in_the_gap_eV": {"HSE06": ["0.05: filled, 62% on Se, 28% on Ga, 10% on Ag", "2.77: empty, 52% on Se, 47% on Ga"], "r²SCAN+rVV10 with spin–orbit coupling": ["0.95 (×2): empty"]}, "nearest_atoms": ["Se 0.00 0.84 1.15", "Ag 0.00 -1.33 2.65", "Ga 0.00 -0.38 -1.07", "Se 2.35 -2.11 2.88", "Se -2.35 -2.11 2.88", "Ga -2.00 2.40 0.88", "Ga 2.00 2.40 0.88", "Ga 1.96 -4.11 1.60", "Ga -1.96 -4.11 1.59", "Se -1.82 4.48 2.19", "Se 1.82 4.48 2.19", "Se 3.72 1.40 2.33", "Se -3.72 1.40 2.33", "Se 1.79 -1.80 -1.93", "Se -1.79 -1.80 -1.94", "Ga 1.99 2.54 -1.55", "Ga -1.99 2.54 -1.55", "Se 0.00 1.48 -2.62"], "next_states_found": [{"higher_by_eV": {"HSE06": 0.08}, "net_spin_μB": 0, "structure": "One Ag lies 0.07 Å outwards from a site of Ga, with 3 Se at 2.56 Å and 1 Ga at 2.77 Å."}]}, {"charge": -1, "method": "HSE06", "net_spin_μB": 1, "structure": "One Ag lies 0.08 Å outwards from a site of Ga, with 1 Ga at 2.57 Å and 3 Se at 2.61 Å.", "largest_moments_μB": ["Ga 0.27", "Ag 0.19", "Se 0.10", "Se 0.10", "Se 0.10", "Se 0.06", "Se 0.06"], "Bader_charges_e": ["Ag +0.11"], "one_electron_levels_in_the_gap_eV": {"HSE06": ["0.08 (×2): up, filled, 66% on Se, 32% on Ga", "0.69: up, filled, 54% on Se, 30% on Ga, 16% on Ag", "0.01 (×2): down, filled, 67% on Se, 26% on Ga, 7% on Ag", "0.12 (×2): down, filled, 68% on Se, 25% on Ga, 7% on Ag", "1.72: down, empty, 47% on Se, 34% on Ga, 19% on Ag"], "r²SCAN+rVV10 with spin–orbit coupling": ["0.04 (×4): filled", "0.13: filled", "0.17 (×2): filled", "0.23: filled", "0.69: filled", "1.23: empty"]}, "charge_correction_eV": 0.73, "nearest_atoms": ["Ag 0.00 0.00 1.38", "Ga 0.00 0.00 -1.19", "Se 0.00 2.35 2.52", "Se 2.04 -1.18 2.52", "Se -2.04 -1.18 2.52", "Ga 1.92 -3.24 1.31", "Ga 3.77 -0.04 1.31", "Ga 1.84 3.28 1.31", "Ga -1.85 3.28 1.31", "Ga -1.92 -3.24 1.31", "Ga -3.77 -0.04 1.31"]}, {"charge": -2, "method": "HSE06", "net_spin_μB": 0, "structure": "One Ag lies 0.09 Å outwards from a site of Ga, with 1 Ga at 2.47 Å and 3 Se at 2.68 Å.", "Bader_charges_e": ["Ag +0.06"], "one_electron_levels_in_the_gap_eV": {"HSE06": ["0.05: filled, 63% on Se, 36% on Ga", "0.13 (×2): filled, 65% on Se, 33% on Ga", "0.29 (×2): filled, 71% on Se, 15% on Ga, 14% on Ag", "0.97: filled, 51% on Se, 31% on Ga, 18% on Ag"], "r²SCAN+rVV10 with spin–orbit coupling": ["0.04 (×2): filled", "0.13 (×4): filled", "0.42 (×2): filled", "0.48 (×2): filled", "1.00 (×2): filled"]}, "charge_correction_eV": 2.95, "nearest_atoms": ["Ag 0.00 0.00 1.40", "Ga 0.00 0.00 -1.07", "Se 0.00 2.36 2.65", "Se 2.04 -1.18 2.66", "Se -2.05 -1.18 2.65", "Ga 3.68 -0.07 1.31", "Ga 1.90 -3.15 1.31", "Ga 1.77 3.22 1.31", "Ga -1.78 3.22 1.30", "Ga -1.90 -3.15 1.31", "Ga -3.68 -0.07 1.31"]}], "lowest_neutral_shapes_of_the_search": [{"method": "r²SCAN+rVV10, roughly, in the small cell", "above_the_lowest_eV": 0.0, "net_spin_μB": 0, "structure": "One Ag lies 0.05 Å sideways from a site of Ga, with 3 Se at 2.54 Å and 1 Ga at 2.55 Å."}, {"method": "r²SCAN+rVV10, roughly, in the small cell", "above_the_lowest_eV": 0.09, "net_spin_μB": 0, "structure": "One Ag lies 0.51 Å inwards and 0.48 Å sideways from a site of Ga, with 1 Ga at 2.49 Å and 4 Se at 2.60, 2.67 (×2) and 2.91 Å."}, {"method": "r²SCAN+rVV10, roughly, in the small cell", "above_the_lowest_eV": 0.18, "net_spin_μB": 0, "structure": "One Se lies 1.20 Å inwards and 0.49 Å sideways from a site of Se, with 3 Ga at 2.53 Å and 1 Ag at 2.61 Å. One Ag lies 1.10 Å outwards and 0.60 Å sideways from a site of Ga, with 3 Se at 2.46 (×2) and 2.61 Å. From it, that site's other neighbours are 1 Ga at 3.68 Å. Those two sites are 2.46 Å apart. The sheet bends by 0.2 Å across the cell."}], "run_times": ["r²SCAN+rVV10 single point in our DFT code (48 atoms): 17 s on 4 vCPUs (AMD EPYC).", "r²SCAN+rVV10 rough relaxations of the search, up to eight in turn, in our DFT code, 18 runs (48 atoms): 64 to 1,251 s each on 4 vCPUs (AMD EPYC 9755).", "relaxations with a learned potential, and not DFT (48 atoms): 5 s on one shared H100.", "r²SCAN+rVV10 single point in our DFT code, 7 runs (144 atoms): 64 to 312 s each on 16 vCPUs (AMD EPYC, AMD EPYC 9755).", "r²SCAN+rVV10 relaxation in our DFT code, 14 runs (144 atoms): 236 to 663 s each on 16 vCPUs (AMD EPYC 9755, Intel Xeon 6975P-C).", "HSE06 single point in our DFT code (144 atoms): 14 s on one H200.", "HSE06 relaxation in our DFT code, 13 runs (144 atoms): 15 to 35 s each on one H100.", "HSE06 search for a lower electronic state in our DFT code, 6 runs (144 atoms): 45 to 126 s each on one H100.", "r²SCAN+rVV10 search for a lower electronic state in our DFT code, 6 runs (144 atoms): 521 to 2,619 s each on 16 vCPUs (AMD EPYC 9755, Intel Xeon 6975P-C).", "screened hybrid single point in our DFT code (144 atoms): 48 s on one H200.", "screened hybrid single point with a search for a lower electronic state in our DFT code, 5 runs (144 atoms): 68 to 174 s each on one H100.", "rev-vdW-DF2 single point in our DFT code (144 atoms): 47 s on 16 vCPUs (AMD EPYC).", "rev-vdW-DF2 relaxation with a search for a lower electronic state in our DFT code, 5 runs (144 atoms): 194 to 563 s each on 16 vCPUs (AMD EPYC 9755, Intel Xeon 6975P-C).", "r²SCAN+rVV10 spin–orbit single point in our DFT code (144 atoms): 16 s on one H200.", "r²SCAN+rVV10 spin–orbit single point with a search for a lower electronic state in our DFT code, 5 runs (144 atoms): 28 to 49 s each on one H100."]}